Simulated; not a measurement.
{"property": "capture of carriers at a defect's level", "host": "monoclinic HfO₂", "formula": "HfO2", "space_group": "P2_1/c", "defect": "Ca on a site of Hf next to Ti on a site of Hf", "symbol": "Ca_Hf–Ti_Hf", "level": "(-2/-3)", "series": ["Capture at the levels of Ca_Hf–Ti_Hf in monoclinic HfO₂", "Capture at the (-2/-3) level of Ca_Hf in monoclinic HfO₂, alone and with a neighbouring defect", "Capture at the (-2/-3) level of Ti_Hf in monoclinic HfO₂, alone and with a neighbouring defect"], "method": "Every value is calculated by DFT, and not measured, in our plane-wave PAW DFT code. Each is under its method's name: the screened hybrid HSE06; DD-r²SCAN, which is r²SCAN with a share of 1/ε∞ = 0.22 of unscreened exact exchange; the middle-range hybrid HISS; or plain r²SCAN, whose gap is too narrow. The cell has 144 sites, on r²SCAN's lattice, with one mean-value k-point and smooth cutoffs centred on 510 eV (HSE06 and HISS) and 540 eV (DD-r²SCAN and r²SCAN). Each charge's start came from a search of many sites, shapes and spins in r²SCAN and HSE06, on an earlier build. HSE06 relaxed those starts. To find two states that a downhill path joins, one charge's structure is then given the other charge and relaxed. Each method relaxed both states at those spins, and followed each along the line through the minima, with closed shells kept unpolarised. Lower electronic states were searched for at both minima's structures, and not at the other points. The points take a looser SCF tolerance than the default, which moved a test's energy by under 0.2 meV. Where the carrier leaves its orbital on the defect, the difference of the two curves is extended as a straight line. Levels have Kumagai and Oba's correction (Phys. Rev. B 89, 195205), and count from that method's own band edges. The ions beyond the cell are added, as a second vibration that a point charge displaces, to the relaxation energies, Huang–Rhys factors, light, barriers and cross-sections. Cross-sections follow Alkauskas, Yan and Van de Walle (Phys. Rev. B 90, 075202), on each method's anharmonic curves. All take HSE06's electron–phonon coupling with the bands within 26 meV of the edge, uncorrected for the cell's charge, and a point charge's Sommerfeld factor at HSE06's harmonic mean mass. That analysis is by our own code. There is no spin–orbit coupling, dispersion term, vibrational entropy or narrowing of the gap by vibrations.", "lab_check": {"result": "This kind missed most of the marks that were set before it was compared with measurements. Only its levels passed. The figures are HSE06's, mostly for Si, Ge and GaN, and no gate oxide or silicon nitride was checked.", "levels": "Passed in HSE06 and DD-r²SCAN, and missed in the other two. 55 of 57 were found, and missed by 0.13 eV on average (10% of the gap), and by up to 0.67. DD-r²SCAN's missed by 0.13, HISS's by 0.18 and r²SCAN's by 0.28. Differences within a host missed by 0.14 eV, which is 90% of their mean size, though those over 0.2 eV had the right sign in 93% of pairs. The only three in oxides (Ga₂O₃ and ZnO) were all about 0.4 eV too shallow (34 to 71% of their depth). HSE06's gaps of GaN and AlN are 8% too narrow, and the other hybrids' 5 to 16% too wide. Oxides' gaps may be further off.", "relaxation_energies": "Missed. 20 were too large by 0.17 eV on average (53% of the measured mean), as an offset and not a factor, and the other hybrids' were larger still. In GaN about 0.07 eV of that comes from how the measured ones are defined. Changes within a host were good to 28%, and those over 0.1 eV had the right sign in 96% of pairs. Ten phonon energies were 37% too low, largely as they leave out the ions beyond the cell.", "light": "Missed. All 16 energies were too low, by 0.45 eV on average (17%; DD-r²SCAN's missed by 12% and HISS's by 11%) and by up to 1.3 in ZnO, though changes over 0.2 eV within a host all had the right sign. Ten widths in GaN were within 11% on average, but their order was unreliable.", "cross_sections": "Missed badly. 30 of 44 got a value. The 16 that release under three times their relaxation energy were off by a median factor of 10, and by up to 10⁵. The other 14 were off by a median factor of about 6,000, and by up to 10¹⁰ or more, nearly all too low, as were all 7 at attractive centres.", "barriers": "Missed. The cross-sections' own had a value for only 11, which missed by 0.02 eV on average, or as much as their size. Of the 16 classical barriers on the curves, 8 were under 0.1 eV, and the rest were 0.12 to 2.3 eV. So a high barrier or a small cross-section here doesn't show that the real capture is slow."}, "known_error": "A random sample, of 69 levels of 25 defects, was repeated in HSE06 in a cell about twice as large, at one k-point. In gaps over 2 eV the levels moved by 0.3% of the gap on average, the relaxation energies by 1.5% of their mean and the barriers by 5% of theirs. In narrower gaps those were 1.3%, 7% and 27%, the last mostly in a few cases. Cross-sections typically moved under twofold, but at worst by over 10⁵ (in Ge). By the later, fuller set of those repeats, about one in nine distances between the minima, and one in seven Huang–Rhys factors, moved by 10% or more. Searching 26 crossings in all coordinates changed their barriers by about 20% of their mean, and lowered 5 by over 0.1 eV. In a small cell, VASP's HSE06 repeated 172 sums of the two relaxation energies to 0.3% of their mean in the wider gaps, and to 0.5% in the narrower. In one more it ended in another electronic state, and was 55% higher. A barrier that rests on an extended curve is rough. Searching 61 defects again, with three times the random moves, found a lower state at 7 of their 183 stable charges (4%).", "definitions": "Q is the mass-weighted distance along the straight line from the higher charge's minimum (x = 0) to the lower's (x = 1). A charge's relaxation energy is its energy at the other's structure above its own minimum. Its phonon energy is from the cell's curvature along Q about that minimum, and its Huang–Rhys factor counts the phonons in its relaxation. A barrier on the curves is the least classical energy at which the two states meet, with the carrier at its band's edge. Tunnelling or a crossing off the line can make a real activation energy far lower, and a repulsive centre's field adds to it. Marcus's is (released − λ)²/4λ, for the mean relaxation energy λ, where the two are within twofold. A capture is inverted if it releases more than the final charge's relaxation energy. Light's energies are vertical ones, between the level and that band's edge. They're given where they lie in the gap and both charges keep the carrier on the defect, and don't show that it glows. A width is at half height, for a Gaussian. It takes one vibration along the line for all those in the cell, and so is narrower than they would give wherever soft and stiff ones both take part. A cross-section is for direct capture by many phonons alone, into one final structure, and is the coefficient over √(3kT/m), with the density-of-states mass. It leaves out capture through excited or hydrogen-like states, other vibrations, Auger capture and light, so a real one can be far larger. The carrier is taken to be in its band, though many oxides trap holes by themselves. A host's atom between the sites, with an empty site beside it, has sometimes just swung aside by about 1 Å, with its bonds whole. A small v is a vacancy.", "notes_with_values_in_HSE06_unless_they_name_another_method": ["In this host HSE06 traps a hole with no defect, about 0.11 eV from its band's edge. So a defect binds one only by as much as its level is deeper than that.", "Some of these results are doubtful; see the notes after them."], "band_gap_eV": {"HSE06": 5.72, "DD-r²SCAN": 6.58, "HISS": 6.58, "r²SCAN": 4.59}, "level_above_valence_band_eV": {"HSE06": 4.4, "DD-r²SCAN": 4.72, "HISS": 4.63, "r²SCAN": 3.92}, "distance_between_the_minima_u½Å": {"HSE06": 1.7, "DD-r²SCAN": 1.71, "HISS": 1.78, "r²SCAN": 1.56}, "longest_move_of_an_atom_Å": {"HSE06": 0.14, "DD-r²SCAN": 0.14, "HISS": 0.14, "r²SCAN": 0.14}, "part_of_each_relaxation_energy_from_ions_beyond_the_cell_eV": 0.28, "states": [{"charge": -2, "net_spin_μB": 0, "structure_in_HSE06": "One Ca lies on a 7-fold site of Hf, with 7 O at 2.20 to 2.42 Å. One Ti lies on a 7-fold site of Hf, with 7 O at 1.76 to 2.59 Å. Those two atoms are 3.77 Å apart.", "relaxation_energy_eV": {"HSE06": 1.06, "DD-r²SCAN": 1.09, "HISS": 1.17, "r²SCAN": 0.93}, "phonon_energy_meV": {"HSE06": 49, "DD-r²SCAN": 50, "HISS": 51, "r²SCAN": 49}, "Huang_Rhys_factor": {"HSE06": 19.0, "DD-r²SCAN": 20.0, "HISS": 21.0, "r²SCAN": 17.0}}, {"charge": -3, "net_spin_μB": 1, "structure_in_HSE06": "One Ca lies on a 7-fold site of Hf, with 7 O at 2.20 to 2.43 Å. One Ti lies on a 7-fold site of Hf, with 7 O at 1.88 to 2.52 Å. Those two atoms are 3.80 Å apart.", "relaxation_energy_eV": {"HSE06": 1.09, "DD-r²SCAN": 1.13, "HISS": 1.21, "r²SCAN": 0.88}, "phonon_energy_meV": {"HSE06": 47, "DD-r²SCAN": 48, "HISS": 48, "r²SCAN": 47}, "Huang_Rhys_factor": {"HSE06": 20.0, "DD-r²SCAN": 21.0, "HISS": 23.0, "r²SCAN": 16.0}}], "electron_capture": {"reaction": "Ca_Hf–Ti_Hf(-2) + e⁻ → Ca_Hf–Ti_Hf(-3)", "centre": "repulsive", "energy_released_eV": {"HSE06": 1.32, "DD-r²SCAN": 1.86, "HISS": 1.95, "r²SCAN": 0.67}, "barrier_on_the_curves_eV": {"HSE06": 0.01, "DD-r²SCAN": 0.12, "HISS": 0.11, "r²SCAN": 0.02}, "Marcus's_barrier_eV": {"HSE06": 0.01, "DD-r²SCAN": 0.12, "HISS": 0.12, "r²SCAN": 0.02}, "emitted_light_eV": {"HSE06": 0.23, "DD-r²SCAN": 0.72, "HISS": 0.74}, "absorbed_light_that_frees_the_carrier_eV": {"HSE06": 2.38, "DD-r²SCAN": 2.95, "HISS": 3.12, "r²SCAN": 1.59}, "direct_multiphonon_cross_section_at_300_K_cm²": {"HSE06": 4.8e-19, "DD-r²SCAN": 4.9e-20, "HISS": 5.5e-20, "r²SCAN": 3.4e-19}, "its_range_among_the_hybrids_in_decades": 1.0, "in_HSE06": {"coupling_eV_per_u½Å": 0.023, "coupling_taken_at": "Ca_Hf–Ti_Hf(-3)", "Sommerfeld_factor_at_300_K": 0.00016, "coefficient_at_300_K_cm³_per_s": 4.5e-12, "cross_section_cm²": {"150 K": 3.4e-20, "450 K": 1.6e-18}, "its_activation_energy_near_300_K_eV": 0.08}}, "hole_capture": {"reaction": "Ca_Hf–Ti_Hf(-3) + h⁺ → Ca_Hf–Ti_Hf(-2)", "centre": "attractive", "energy_released_eV": {"HSE06": 4.4, "DD-r²SCAN": 4.72, "HISS": 4.63, "r²SCAN": 3.92}, "barrier_on_the_curves_eV": {"HSE06": "over 2.5", "DD-r²SCAN": "over 2.5", "HISS": "over 2.5", "r²SCAN": "over 2.5"}, "Marcus's_barrier_eV": {"HSE06": "over 2.5", "DD-r²SCAN": "over 2.5", "HISS": 2.48, "r²SCAN": "over 2.5"}, "emitted_light_eV": {"HSE06": 3.34, "DD-r²SCAN": 3.63, "HISS": 3.46, "r²SCAN": 2.99}, "its_width_at_0_K_eV": {"HSE06": 0.56, "DD-r²SCAN": 0.57, "HISS": 0.59, "r²SCAN": 0.54}, "absorbed_light_that_frees_the_carrier_eV": {"HSE06": 5.49, "DD-r²SCAN": 5.86, "HISS": 5.84}, "doubts_on_the_cross_section": "In HSE06 the capture releases over three times its relaxation energy, where one vibration gives far too little, and other routes usually take over. The coupling along the line is very weak, as it is where symmetry forbids it, so other vibrations, or a band just past the edge, may carry the capture. An attractive centre often captures much faster through its hydrogen-like states.", "direct_multiphonon_cross_section_at_300_K_cm²": {"HSE06": "under 1e-24", "DD-r²SCAN": "under 1e-24", "HISS": "under 1e-24", "r²SCAN": "under 1e-24"}, "in_HSE06": {"coupling_eV_per_u½Å": 0.0022, "coupling_taken_at": "Ca_Hf–Ti_Hf(-2)", "Sommerfeld_factor_at_300_K": 45.0}}, "agreement_between_methods": {"the_level_lies": {"in the gap's upper half": "HSE06, DD-r²SCAN, HISS and r²SCAN"}, "the_lower_barrier_on_the_curves_is": {"the electron's": "HSE06, DD-r²SCAN, HISS and r²SCAN"}, "the_electron's_capture_is": {"inverted": "HSE06, DD-r²SCAN and HISS", "not inverted": "r²SCAN"}, "the_hole's_capture_is": {"inverted": "HSE06, DD-r²SCAN, HISS and r²SCAN"}, "range_of_λ_among_the_hybrids_as_percent_of_its_mean": 11}, "atoms_in_HSE06": {"orbital_that_takes_the_carrier": "By Löwdin's projections at x = 0.5 and one k-point, which can make like atoms differ, it has 84% on Ti1 (mostly d), and 1% on the half of the atoms that is furthest from the defect.", "bonds_and_near_distances_that_change_most_Å_from_-2_to_-3": ["O4–Ti1 2.085 → 2.209", "O2–Ti1 1.904 → 2.023", "O1–Ti1 1.759 → 1.878", "O4–Hf2 2.330 → 2.212", "Hf1–O1 2.137 → 2.020", "O5–Ti1 2.122 → 2.196"], "columns": "atom | place at x = 0, in Å from the defect's middle | move to x = 1, in Å | moments at x = 0 and 1, in μB | Bader charges likewise", "nearest_atoms": ["Ca1 | -1.38 1.27 0.24 | 0.01 0.00 0.00 | 0.00 0.00 | 1.59 1.59", "Ti1 | 1.38 -1.27 -0.24 | 0.05 0.02 0.00 | 0.00 0.87 | 2.40 2.07", "O1 | 0.54 0.05 0.56 | 0.00 0.14 0.01 | 0.00 0.01 | -1.22 -1.33", "O2 | -0.18 -2.34 -0.48 | -0.05 -0.04 -0.01 | 0.00 0.02 | -1.31 -1.35", "O3 | 0.74 -0.62 -2.04 | 0.00 0.02 -0.06 | 0.00 0.01 | -1.33 -1.35", "O4 | 2.11 -2.61 1.17 | 0.02 -0.10 0.09 | 0.00 0.02 | -1.39 -1.41", "O5 | 2.99 -0.18 -1.10 | 0.09 0.05 -0.07 | 0.00 0.01 | -1.40 -1.41", "O6 | -0.20 2.96 -0.51 | -0.02 0.03 0.01 | 0.00 0.00 | -1.35 -1.35", "O7 | -2.14 -0.24 -1.26 | -0.01 0.01 0.00 | 0.00 0.00 | -1.40 -1.41", "O8 | -0.59 2.01 2.25 | -0.02 0.01 0.03 | 0.00 0.00 | -1.36 -1.36", "O9 | 2.58 -2.83 -1.40 | 0.01 0.00 0.01 | 0.00 0.01 | -1.40 -1.41", "O10 | -2.60 -0.30 1.50 | -0.01 0.00 0.00 | 0.00 0.00 | -1.40 -1.40", "O11 | -3.07 2.52 1.32 | -0.01 0.01 0.00 | 0.00 0.00 | -1.41 -1.41", "O12 | -2.62 2.45 -1.46 | 0.00 0.00 0.00 | 0.00 0.00 | -1.41 -1.41", "Hf1 | 1.08 0.90 2.45 | -0.03 -0.01 -0.05 | 0.00 0.01 | 2.76 2.74", "Hf2 | 1.05 -4.25 2.43 | 0.01 0.01 0.00 | 0.00 0.00 | 2.76 2.76"]}, "curves_in_HSE06": {"columns": "x | Q in u½Å | the cell's energy in eV above its own minimum, of Ca_Hf–Ti_Hf(-2) | of Ca_Hf–Ti_Hf(-3). Brackets mark a point that the curve leaves out, as one charge's electrons are changing their state there or before it, and a dash one that wasn't obtained.", "points": ["-1.62 | -2.75 | 2.622 | –", "-1.22 | -2.07 | 1.419 | –", "-0.82 | -1.40 | 0.616 | (2.394)", "-0.42 | -0.71 | 0.151 | 1.627", "0.00 | 0.00 | 0.000 | 0.801", "0.25 | 0.42 | 0.052 | 0.446", "0.50 | 0.85 | 0.201 | 0.196", "0.75 | 1.27 | 0.443 | 0.049", "1.00 | 1.70 | 0.772 | 0.000", "1.42 | 2.42 | 1.517 | 0.136", "1.89 | 3.21 | 2.603 | 0.595", "2.38 | 4.03 | 3.995 | 1.397", "2.88 | 4.89 | 5.759 | 2.599"]}, "repeats": {"HSE06_in_96_sites_at_one_k_point": {"level_above_valence_band_eV": 4.39, "distance_u½Å": 1.83, "relaxation_energies_eV": [1.05, 1.09], "barriers_eV": {"electron": 0.01, "hole": "over 2.5"}, "sum_of_that_cell's_own_two_relaxation_energies_at_those_structures_eV": {"HSE06 in our DFT code": 1.487, "HSE06 in VASP 6.6.1, at 600 eV": 1.486, "the RPA on HSE06's orbitals, in our DFT code, for which one k-point is rough, above all in a narrow gap": 1.461}}, "HSE06_in_288_sites_at_one_k_point": {"level_above_valence_band_eV": 4.4, "distance_u½Å": 1.8, "relaxation_energies_eV": [1.06, 1.08], "barriers_eV": {"electron": 0.01, "hole": "over 2.5"}, "cross_sections_at_300_K_cm²": {"electron": 5.2e-19, "hole": "under 1e-24"}}}, "host_crystal": {"primitive_cell_Å": ["5.1136 0.0000 -0.0068", "0.0000 5.1816 0.0000", "-0.8647 0.0000 5.2237"], "supercell_matrix": [[-1, 2, -1], [1, 2, 1], [2, -1, -1]], "nearest_image_Å": 12.4, "means_over_directions_in_r²SCAN": {"optical_permittivity": 4.55, "static_permittivity": 17.6, "mean_longitudinal_optical_phonon_meV": 83}, "masses_of_one_band_and_valley_in_HSE06": {"electron": {"density_of_states": 1.6, "harmonic_mean": 1.3}, "hole": {"density_of_states": 3.1, "harmonic_mean": 2.7}}}, "notes_on_the_results": {"notes_with_values_in_HSE06_unless_they_name_another_method": ["In the search for starts this pair at -3 lay above its separated parts at every Fermi level, so there it isn't bound, and would last only while they can't move."]}, "run_times": ["HSE06 relaxation and search for lower electronic states in our DFT code, 3 runs (144 atoms): 34 to 57 s each on one H100.", "HSE06 in our DFT code: both charges' relaxations, the points of both curves, and the searches for lower electronic states, 3 runs (96 to 288 atoms): 162 to 1,030 s each on one H100.", "HSE06 relaxation of the perfect supercell, and band edges in the primitive cell, in our DFT code, 3 runs (96 to 288 atoms): 12 to 42 s each on one H200.", "HSE06 electron–phonon couplings with the band edges in our DFT code, 2 runs (144 to 288 atoms): 195 to 805 s each on one H100.", "DD-r²SCAN in our DFT code: both charges' relaxations, the points of both curves, and the searches for lower electronic states (144 atoms): 391 s on one H100.", "DD-r²SCAN relaxation of the perfect supercell, and band edges in the primitive cell, in our DFT code (144 atoms): 17 s on one H200.", "HISS in our DFT code: both charges' relaxations, the points of both curves, and the searches for lower electronic states (144 atoms): 345 s on one H100.", "HISS relaxation of the perfect supercell, and band edges in the primitive cell, in our DFT code (144 atoms): 49 s on one H200.", "r²SCAN in our DFT code: both charges' relaxations, the points of both curves, and the searches for lower electronic states (144 atoms): 1,344 s on 32 vCPUs (AMD EPYC 9755).", "r²SCAN relaxation of the perfect supercell, and band edges in the primitive cell, in our DFT code (144 atoms): 20 s on 32 vCPUs (AMD EPYC).", "two points in the RPA on HSE06's orbitals in our DFT code, in the small cell, 2 runs (96 atoms): 307 to 2,012 s each on one H100."]}